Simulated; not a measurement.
{"series": "Grain boundaries in Ir (fcc): the misorientation of the (111) twin, on other planes through [1-10]", "what_changes": "the plane's inclination to (111)", "about": "These values are gathered from the members' own records, and the series may have further members that aren't given here. A pair of members is compared in the methods that have both. The methods disagree on it if two put it in opposite orders, each by more than any stated margin, and it's otherwise too close to tell if one is within that margin. Signs are counted likewise. A percentage is null where the mean size is within the margin. Agreement between methods doesn't show that they're right.", "quantities": [{"quantity": "the boundary's energy, in J/m²", "methods_and_checks": ["DFT at 0 K in the DFT code, on the lowest form that a search with potentials found, but for any that was set aside. r²SCAN relaxed it, and PBEsol and RPBE are single points, scaled to their own bulk volumes. The parted faces keep the boundary's repeat, with no larger reconstruction, and may keep part of the boundary. This sort missed its lab check, of clean boundaries in metals. The median of three of our higher-energy boundaries stood for a polycrystal. The energies were measured hot, and ours are at 0 K. Works of separation are unchecked."], "members": [{"member": "0.0°, Σ3 (111)[1-10] symmetric tilt boundary"}, {"member": "19.5°, Σ3 (552)/(112)[1-10] asymmetric tilt boundary", "r²SCAN": 0.776, "PBEsol": 0.812, "RPBE": 0.696}, {"member": "22.0°, Σ3 (331)/(5 5 11)[1-10] asymmetric tilt boundary", "r²SCAN": 0.857, "PBEsol": 0.896, "RPBE": 0.768}, {"member": "25.2°, Σ3 (441)/(225)[1-10] asymmetric tilt boundary", "r²SCAN": 0.932, "PBEsol": 0.984, "RPBE": 0.839}, {"member": "29.5°, Σ3 (771)/(113)[1-10] asymmetric tilt boundary", "r²SCAN": 1.016, "PBEsol": 1.077, "RPBE": 0.917}, {"member": "35.3°, Σ3 (110)/(114)[1-10] asymmetric tilt boundary", "r²SCAN": 1.145, "PBEsol": 1.217, "RPBE": 1.035}, {"member": "38.9°, Σ3 (11 11 -1)/(115)[1-10] asymmetric tilt boundary", "r²SCAN": 1.186, "PBEsol": 1.258, "RPBE": 1.07}, {"member": "43.3°, Σ3 (55-1)/(117)[1-10] asymmetric tilt boundary", "r²SCAN": 1.254, "PBEsol": 1.346, "RPBE": 1.14}, {"member": "48.5°, Σ3 (33-1)/(1 1 13)[1-10] asymmetric tilt boundary", "r²SCAN": 1.327, "PBEsol": 1.416, "RPBE": 1.203}, {"member": "54.7°, Σ3 (22-1)/(001)[1-10] asymmetric tilt boundary", "r²SCAN": 1.398, "PBEsol": 1.508, "RPBE": 1.275}, {"member": "62.1°, Σ3 (77-5)/(-1 -1 11)[1-10] asymmetric tilt boundary", "r²SCAN": 1.48, "PBEsol": 1.597, "RPBE": 1.348}, {"member": "70.5°, Σ3 (11-1)/(-1-15)[1-10] asymmetric tilt boundary", "r²SCAN": 1.529, "PBEsol": 1.654, "RPBE": 1.395}, {"member": "76.7°, Σ3 (44-5)/(-2-27)[1-10] asymmetric tilt boundary", "r²SCAN": 1.431, "PBEsol": 1.568, "RPBE": 1.318}, {"member": "80.0°, Σ3 (55-7)/(-1-13)[1-10] asymmetric tilt boundary", "r²SCAN": 1.4, "PBEsol": 1.525, "RPBE": 1.286}, {"member": "83.3°, Σ3 (7 7 -11)/(-5 -5 13)[1-10] asymmetric tilt boundary", "r²SCAN": 1.283, "PBEsol": 1.406, "RPBE": 1.178}, {"member": "90.0°, Σ3 (112)[1-10] symmetric tilt boundary", "r²SCAN": 0.97, "PBEsol": 1.089, "RPBE": 0.906}]}, {"quantity": "the work of separation, in J/m²", "methods_and_checks": ["DFT at 0 K in the DFT code, on the lowest form that a search with potentials found, but for any that was set aside. r²SCAN relaxed it, and PBEsol and RPBE are single points, scaled to their own bulk volumes. The parted faces keep the boundary's repeat, with no larger reconstruction, and may keep part of the boundary. This sort missed its lab check, of clean boundaries in metals. The median of three of our higher-energy boundaries stood for a polycrystal. The energies were measured hot, and ours are at 0 K. Works of separation are unchecked."], "members": [{"member": "0.0°, Σ3 (111)[1-10] symmetric tilt boundary", "r²SCAN": 4.87, "PBEsol": 5.21, "RPBE": 4.03}, {"member": "19.5°, Σ3 (552)/(112)[1-10] asymmetric tilt boundary", "r²SCAN": 5.17, "PBEsol": 5.52, "RPBE": 4.25}, {"member": "22.0°, Σ3 (331)/(5 5 11)[1-10] asymmetric tilt boundary", "r²SCAN": 5.19, "PBEsol": 5.54, "RPBE": 4.26}, {"member": "25.2°, Σ3 (441)/(225)[1-10] asymmetric tilt boundary", "r²SCAN": 5.2, "PBEsol": 5.57, "RPBE": 4.28}, {"member": "29.5°, Σ3 (771)/(113)[1-10] asymmetric tilt boundary", "r²SCAN": 5.18, "PBEsol": 5.52, "RPBE": 4.25}, {"member": "35.3°, Σ3 (110)/(114)[1-10] asymmetric tilt boundary", "r²SCAN": 5.11, "PBEsol": 5.45, "RPBE": 4.19}, {"member": "38.9°, Σ3 (11 11 -1)/(115)[1-10] asymmetric tilt boundary", "r²SCAN": 5.38, "PBEsol": 5.76, "RPBE": 4.45}, {"member": "43.3°, Σ3 (55-1)/(117)[1-10] asymmetric tilt boundary", "r²SCAN": 5.01, "PBEsol": 5.35, "RPBE": 4.11}, {"member": "48.5°, Σ3 (33-1)/(1 1 13)[1-10] asymmetric tilt boundary", "r²SCAN": 5.14, "PBEsol": 5.5, "RPBE": 4.22}, {"member": "54.7°, Σ3 (22-1)/(001)[1-10] asymmetric tilt boundary", "r²SCAN": 4.62, "PBEsol": 4.86, "RPBE": 3.75}, {"member": "62.1°, Σ3 (77-5)/(-1 -1 11)[1-10] asymmetric tilt boundary", "r²SCAN": 4.54, "PBEsol": 4.81, "RPBE": 3.69}, {"member": "70.5°, Σ3 (11-1)/(-1-15)[1-10] asymmetric tilt boundary", "r²SCAN": 4.19, "PBEsol": 4.41, "RPBE": 3.37}, {"member": "76.7°, Σ3 (44-5)/(-2-27)[1-10] asymmetric tilt boundary", "r²SCAN": 4.58, "PBEsol": 4.87, "RPBE": 3.71}, {"member": "80.0°, Σ3 (55-7)/(-1-13)[1-10] asymmetric tilt boundary", "r²SCAN": 4.53, "PBEsol": 4.77, "RPBE": 3.65}, {"member": "83.3°, Σ3 (7 7 -11)/(-5 -5 13)[1-10] asymmetric tilt boundary", "r²SCAN": 4.73, "PBEsol": 5.0, "RPBE": 3.84}, {"member": "90.0°, Σ3 (112)[1-10] symmetric tilt boundary", "r²SCAN": 4.98, "PBEsol": 5.26, "RPBE": 4.06}], "agreement": {"margin": 0.04, "all methods": {"on_each_member's_sign": {"agree": 16, "disagree": 0}, "on_each_pair's_order": {"agree": 105, "disagree": 0, "too_close_to_tell": 15}}, "PBEsol against r²SCAN": {"on_each_member's_sign": {"agree": 16, "disagree": 0}, "on_each_pair's_order": {"agree": 106, "disagree": 0, "too_close_to_tell": 14}, "mean_difference": 0.311, "mean_absolute_difference_as_percent_of_the_mean_size": 6.4, "mean_absolute_difference_in_changes_between_members_as_percent_of_their_mean_size": 15.6}, "RPBE against r²SCAN": {"on_each_member's_sign": {"agree": 16, "disagree": 0}, "on_each_pair's_order": {"agree": 105, "disagree": 0, "too_close_to_tell": 15}, "mean_difference": -0.894, "mean_absolute_difference_as_percent_of_the_mean_size": 18.2, "mean_absolute_difference_in_changes_between_members_as_percent_of_their_mean_size": 10.5}}}, {"quantity": "the excess volume, in Å³/Å²", "methods_and_checks": ["DFT at 0 K in the DFT code, on the lowest form that a search with potentials found, but for any that was set aside. r²SCAN relaxed it, and PBEsol and RPBE are single points, scaled to their own bulk volumes. The parted faces keep the boundary's repeat, with no larger reconstruction, and may keep part of the boundary. This sort missed its lab check, of clean boundaries in metals. The median of three of our higher-energy boundaries stood for a polycrystal. The energies were measured hot, and ours are at 0 K. Works of separation are unchecked."], "members": [{"member": "0.0°, Σ3 (111)[1-10] symmetric tilt boundary", "r²SCAN": 0.0}, {"member": "19.5°, Σ3 (552)/(112)[1-10] asymmetric tilt boundary", "r²SCAN": 0.16}, {"member": "22.0°, Σ3 (331)/(5 5 11)[1-10] asymmetric tilt boundary", "r²SCAN": 0.17}, {"member": "25.2°, Σ3 (441)/(225)[1-10] asymmetric tilt boundary", "r²SCAN": 0.18}, {"member": "29.5°, Σ3 (771)/(113)[1-10] asymmetric tilt boundary", "r²SCAN": 0.19}, {"member": "35.3°, Σ3 (110)/(114)[1-10] asymmetric tilt boundary", "r²SCAN": 0.21}, {"member": "38.9°, Σ3 (11 11 -1)/(115)[1-10] asymmetric tilt boundary", "r²SCAN": 0.18}, {"member": "43.3°, Σ3 (55-1)/(117)[1-10] asymmetric tilt boundary", "r²SCAN": 0.24}, {"member": "48.5°, Σ3 (33-1)/(1 1 13)[1-10] asymmetric tilt boundary", "r²SCAN": 0.2}, {"member": "54.7°, Σ3 (22-1)/(001)[1-10] asymmetric tilt boundary", "r²SCAN": 0.26}, {"member": "62.1°, Σ3 (77-5)/(-1 -1 11)[1-10] asymmetric tilt boundary", "r²SCAN": 0.25}, {"member": "70.5°, Σ3 (11-1)/(-1-15)[1-10] asymmetric tilt boundary", "r²SCAN": 0.29}, {"member": "76.7°, Σ3 (44-5)/(-2-27)[1-10] asymmetric tilt boundary", "r²SCAN": 0.23}, {"member": "80.0°, Σ3 (55-7)/(-1-13)[1-10] asymmetric tilt boundary", "r²SCAN": 0.23}, {"member": "83.3°, Σ3 (7 7 -11)/(-5 -5 13)[1-10] asymmetric tilt boundary", "r²SCAN": 0.3}, {"member": "90.0°, Σ3 (112)[1-10] symmetric tilt boundary", "r²SCAN": 0.23}]}]}